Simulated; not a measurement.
{"formula": "TaCo2", "space_group": "Fd-3m", "property": "formation and cohesive energy", "units": {"formation energy": "eV per atom", "cohesive energy": "eV per atom"}, "notes": ["The measured volume is a single paper's, mostly at room temperature, and other papers' can differ from it by 1 or 2%.", "These energies are for 0 K, without zero-point motion, and without spin–orbit coupling unless their method names it.", "The starting structure is a measured one from the Crystallography Open Database, with 6 atoms in the primitive cell.", "Each ground state has the lowest of a few collinear magnetic orders, which needn't be the real crystal's.", "A method without structure_from relaxed the crystal itself. Its time sums all of its runs on this crystal, with any search of magnetic orders. A method with structure_from starts from that ground state, whose runs its time leaves out, and so does one with relaxed_again_from, which then relaxes the crystal by its own method. Runs on elements and free atoms, which many crystals share, are mostly left out too. Machines differ, so like runs' times can differ severalfold. K-points are counted before symmetry."], "calculated": {"learned potentials": [{"method": "MACE-MPA-0 (a learned potential that was trained on PBE), at its own relaxed structure and not DFT's", "program": "UPET 0.3.1; MACE 0.3.16; ASE 3.30", "values": {"formation energy": -0.221}, "vCPU_hours": 0.49, "longest_run": "The learned potentials MACE-MPA-0, PET-MAD, PET-OMat and PET-OMATPES, relaxation in each (24 atoms): 57 s on 4 vCPUs (AMD EPYC)", "time_is_shared_with": ["PET-OMATPES", "PET-OMat"]}, {"method": "PET-OMat (a learned potential that was trained on PBE), at its own relaxed structure and not DFT's", "program": "UPET 0.3.1; MACE 0.3.16; ASE 3.30", "values": {"formation energy": -0.225}, "vCPU_hours": 0.49, "longest_run": "The learned potentials MACE-MPA-0, PET-MAD, PET-OMat and PET-OMATPES, relaxation in each (24 atoms): 57 s on 4 vCPUs (AMD EPYC)", "time_is_shared_with": ["PET-OMATPES", "MACE-MPA-0"]}, {"method": "PET-OMATPES (a learned potential that was trained on r²SCAN), at its own relaxed structure and not DFT's", "program": "UPET 0.3.1; MACE 0.3.16; ASE 3.30", "notes": ["In our tests against r²SCAN, PET-OMATPES's formation energies were typically 0.1 eV too low for each Co (with a scatter of 0.1)."], "values": {"formation energy": -0.091}, "vCPU_hours": 0.49, "longest_run": "The learned potentials MACE-MPA-0, PET-MAD, PET-OMat and PET-OMATPES, relaxation in each (24 atoms): 57 s on 4 vCPUs (AMD EPYC)", "time_is_shared_with": ["PET-OMat", "MACE-MPA-0"]}], "the local density approximation": [{"method": "LDA", "program": "our DFT code", "notes": ["Its PAW files were made for PBE, and in tests two programs' LDA formation energies typically differed by 0.01 eV per atom, and by 0.02 in oxides."], "values": {"formation energy": -0.304}, "volume_above_measured_percent": -5.6, "magnetic_order": "none", "vCPU_hours": 0.25, "longest_run": "Our DFT code, LDA single point (12 atoms, 216 k-points, spin-polarised, light settings): 47 s on 4 vCPUs (AMD EPYC)"}], "GGAs": [{"method": "AM05", "program": "VASP 6.6.1", "values": {"formation energy": -0.267}, "volume_above_measured_percent": -3.4, "magnetic_order": "ferromagnetic, undecided"}, {"method": "BLYP", "program": "our DFT code", "values": {"formation energy": -0.186}, "volume_above_measured_percent": 4.4, "magnetic_order": "ferromagnetic", "vCPU_hours": 0.55, "longest_run": "Our DFT code, BLYP single point (12 atoms, 256 k-points, spin-polarised, light settings): 2.2 min on 4 vCPUs (Intel Xeon)"}, {"method": "PBE", "program": "VASP 6.6.1", "values": {"formation energy": -0.227}, "volume_above_measured_percent": 0.7, "magnetic_order": "ferromagnetic"}, {"method": "PBE", "program": "our DFT code", "values": {"formation energy": -0.227}, "volume_above_measured_percent": 0.7, "magnetic_order": "ferromagnetic", "vCPU_hours": 1.6, "longest_run": "Our DFT code, PBE single point (12 atoms, 216 k-points, spin-polarised, light settings): 2.8 min on 4 vCPUs (Intel Xeon)"}, {"method": "PBEsol", "program": "our DFT code", "values": {"formation energy": -0.265}, "volume_above_measured_percent": -3.0, "magnetic_order": "ferromagnetic, undecided", "vCPU_hours": 0.53, "longest_run": "Our DFT code, PBEsol single point (12 atoms, 216 k-points, spin-polarised, light settings): 47 s on 16 vCPUs (AMD EPYC)"}, {"method": "PBEsol", "program": "VASP 6.6.1", "values": {"formation energy": -0.265}, "volume_above_measured_percent": -3.0, "magnetic_order": "ferromagnetic"}, {"method": "revPBE", "program": "our DFT code", "values": {"formation energy": -0.205}, "volume_above_measured_percent": 2.2, "magnetic_order": "ferromagnetic", "vCPU_hours": 0.47, "longest_run": "Our DFT code, revPBE single point (12 atoms, 256 k-points, spin-polarised, light settings): 93 s on 4 vCPUs (AMD EPYC)"}, {"method": "RPBE", "program": "our DFT code", "values": {"formation energy": -0.196}, "volume_above_measured_percent": 2.8, "magnetic_order": "ferromagnetic", "vCPU_hours": 0.57, "longest_run": "Our DFT code, RPBE single point (12 atoms, 256 k-points, spin-polarised, light settings): 3.1 min on 4 vCPUs (Intel Xeon)"}], "GGAs with dispersion forces": [{"method": "BEEF-vdW", "program": "VASP 6.6.1", "values": {"formation energy": -0.168}, "volume_above_measured_percent": 1.7, "magnetic_order": "ferromagnetic"}, {"method": "optB86b-vdW", "program": "VASP 6.6.1", "values": {"formation energy": -0.237}, "volume_above_measured_percent": -1.5, "magnetic_order": "ferromagnetic"}, {"method": "optB88-vdW", "program": "VASP 6.6.1", "values": {"formation energy": -0.225}, "volume_above_measured_percent": 0.0, "magnetic_order": "ferromagnetic"}, {"method": "PBE+D3", "program": "our DFT code", "values": {"formation energy": -0.254}, "volume_above_measured_percent": -2.1, "magnetic_order": "ferromagnetic, undecided", "vCPU_hours": 0.91, "longest_run": "Our DFT code, PBE+D3 single point (12 atoms, 216 k-points, spin-polarised, light settings): 2.3 min on 4 vCPUs (Intel Xeon)"}, {"method": "rev-vdW-DF2", "program": "VASP 6.6.1", "values": {"formation energy": -0.239}, "volume_above_measured_percent": -1.3, "magnetic_order": "ferromagnetic"}, {"method": "revPBE+D3", "program": "our DFT code", "values": {"formation energy": -0.255}, "volume_above_measured_percent": -3.0, "magnetic_order": "ferromagnetic, undecided", "vCPU_hours": 1.1, "longest_run": "Our DFT code, revPBE+D3 single point (12 atoms, 216 k-points, spin-polarised, light settings): 90 s on 4 vCPUs (Intel Xeon)"}, {"method": "rVV10", "program": "VASP 6.6.1", "values": {"formation energy": -0.238}, "volume_above_measured_percent": 2.4, "magnetic_order": "ferromagnetic"}, {"method": "vdW-DF-cx", "program": "VASP 6.6.1", "values": {"formation energy": -0.248}, "volume_above_measured_percent": -2.6, "magnetic_order": "ferromagnetic"}, {"method": "vdW-DF2", "program": "VASP 6.6.1", "values": {"formation energy": -0.186}, "volume_above_measured_percent": 6.9, "magnetic_order": "ferromagnetic, undecided"}, {"method": "vdW-DF3-opt2", "program": "VASP 6.6.1", "values": {"formation energy": -0.242}, "volume_above_measured_percent": -1.5, "magnetic_order": "ferromagnetic"}, {"method": "BEEF-vdW, with its ensemble's spread", "program": "VASP 6.6.1", "relaxed_again_from": "r²SCAN", "magnetic_order_of_its_ground_state": "ferromagnetic", "uncertainty_of_the_calculation": {"formation energy": 0.06}, "values": {"formation energy": -0.169}}], "meta-GGAs": [{"method": "MS2", "program": "VASP 6.6.1", "notes": ["In our tests on magnetic metals, MS2's runs in VASP on one structure settled in states up to 0.17 eV per atom apart."], "values": {"formation energy": -0.155}, "volume_above_measured_percent": 0.4, "magnetic_order": "antiferromagnetic", "notes_on_the_results": {"notes": ["Its formation energy is from bcc Ta (space group Im-3m) and ferromagnetic fcc Co (space group Fm-3m, not its usual form)."]}}, {"method": "OFR2", "program": "VASP 6.6.1", "notes": ["In our tests this functional took one or more elements, which it isn't run on, to energies that seem too low by over 0.1 eV per atom. A compound could do the same."], "values": {"formation energy": -0.223}, "volume_above_measured_percent": -2.6, "magnetic_order": "ferromagnetic"}, {"method": "revTPSS", "program": "VASP 6.6.1", "notes": ["In our tests this functional took one or more elements, which it isn't run on, to energies that seem too low by over 0.1 eV per atom. A compound could do the same."], "values": {"formation energy": -0.238}, "volume_above_measured_percent": -3.1, "magnetic_order": "ferromagnetic"}, {"method": "r²SCAN", "program": "our DFT code", "values": {"formation energy": -0.104, "cohesive energy": 5.91}, "volume_above_measured_percent": 2.0, "magnetic_order": "ferromagnetic", "vCPU_hours": 0.59, "longest_run": "Our DFT code, r²SCAN single point (12 atoms, 216 k-points, spin-polarised, light settings): 59 s on 4 vCPUs (Intel Xeon)", "notes_on_the_results": {"notes": ["Its formation energy is from bcc Ta (space group Im-3m) and ferromagnetic fcc Co (space group Fm-3m, lower in r²SCAN than its usual form)."]}}, {"method": "r²SCAN", "program": "VASP 6.6.1", "values": {"formation energy": -0.104, "cohesive energy": 5.87}, "volume_above_measured_percent": 1.8, "magnetic_order": "ferromagnetic", "notes_on_the_results": {"notes": ["Its formation energy is from bcc Ta (space group Im-3m) and ferromagnetic fcc Co (space group Fm-3m, lower in r²SCAN than its usual form)."]}}, {"method": "r²SCAN+D3", "program": "our DFT code", "values": {"formation energy": -0.112}, "volume_above_measured_percent": 0.6, "magnetic_order": "ferromagnetic", "vCPU_hours": 0.64, "longest_run": "Our DFT code, r²SCAN+D3 single point (12 atoms, 216 k-points, spin-polarised, light settings): 97 s on 4 vCPUs (AMD EPYC)"}, {"method": "r²SCAN+D4", "program": "our DFT code", "values": {"formation energy": -0.099}, "volume_above_measured_percent": 1.4, "magnetic_order": "ferromagnetic", "vCPU_hours": 0.6, "longest_run": "Our DFT code, r²SCAN+D4 single point (12 atoms, 256 k-points, spin-polarised, light settings): 49 s on 4 vCPUs (AMD EPYC)"}, {"method": "r²SCAN+rVV10", "program": "our DFT code", "values": {"formation energy": -0.11, "cohesive energy": 6.22}, "volume_above_measured_percent": 1.0, "magnetic_order": "ferromagnetic", "vCPU_hours": 0.53, "longest_run": "Our DFT code, r²SCAN+rVV10 single point (12 atoms, 216 k-points, spin-polarised, light settings): 43 s on 4 vCPUs (Intel Xeon)", "notes_on_the_results": {"notes": ["Its formation energy is from bcc Ta (space group Im-3m) and ferromagnetic fcc Co (space group Fm-3m, lower in r²SCAN+rVV10 than its usual form)."]}}, {"method": "r²SCAN+rVV10, corrected for spin–orbit coupling", "program": "our DFT code", "structure_from": "r²SCAN+rVV10", "spin_orbit_shift_from": {"formation energy": "r²SCAN+rVV10+SOC in our DFT code", "cohesive energy": "r²SCAN+rVV10+SOC in our DFT code"}, "values": {"formation energy": -0.113, "cohesive energy": 6.01}, "vCPU_hours": 0.53, "longest_run": "Our DFT code, r²SCAN+rVV10+SOC single point with density of states (6 atoms, 6×6×6 k-mesh, 12×12×12 k-mesh for the density of states): 2.0 min on 16 vCPUs (AMD EPYC)", "notes_on_the_results": {"notes": ["Its formation energy is from bcc Ta (space group Im-3m) and ferromagnetic fcc Co (space group Fm-3m, lower in r²SCAN+rVV10 than its usual form)."]}}, {"method": "r²SCAN, corrected for spin–orbit coupling", "program": "our DFT code", "structure_from": "r²SCAN", "spin_orbit_shift_from": {"formation energy": "r²SCAN+SOC in our DFT code", "cohesive energy": "r²SCAN+SOC in our DFT code"}, "values": {"formation energy": -0.107, "cohesive energy": 5.7}, "vCPU_hours": 0.36, "longest_run": "Our DFT code, r²SCAN+SOC single point with density of states (6 atoms, 6×6×6 k-mesh, 12×12×12 k-mesh for the density of states): 80 s on 16 vCPUs (AMD EPYC)", "notes_on_the_results": {"notes": ["Its formation energy is from bcc Ta (space group Im-3m) and ferromagnetic fcc Co (space group Fm-3m, lower in r²SCAN than its usual form)."]}}], "hybrid functionals": [{"method": "B3LYP", "program": "our DFT code", "values": {"formation energy": -0.004}, "volume_above_measured_percent": 10.3, "magnetic_order": "antiferromagnetic", "vCPU_hours": 12, "longest_run": "Our DFT code, B3LYP relaxation (6 atoms, 6×6×6 k-mesh, spin-polarised, 7 steps): 11 min on 16 vCPUs (AMD EPYC)"}, {"method": "HSE06", "program": "our DFT code", "values": {"formation energy": -0.017}, "volume_above_measured_percent": 8.0, "magnetic_order": "antiferromagnetic", "vCPU_hours": 7.8, "longest_run": "Our DFT code, HSE06 relaxation (6 atoms, 6×6×6 k-mesh, spin-polarised, 5 steps): 9.5 min on 16 vCPUs (AMD EPYC)"}, {"method": "HSE06+D3", "program": "our DFT code", "values": {"formation energy": -0.012}, "volume_above_measured_percent": 3.3, "magnetic_order": "antiferromagnetic", "vCPU_hours": 6.7, "longest_run": "Our DFT code, HSE06+D3 relaxation (6 atoms, 6×6×6 k-mesh, spin-polarised, 5 steps): 8.4 min on 16 vCPUs (AMD EPYC)"}, {"method": "HSEsol", "program": "our DFT code", "values": {"formation energy": -0.008}, "volume_above_measured_percent": 4.1, "magnetic_order": "antiferromagnetic", "vCPU_hours": 9.5, "longest_run": "Our DFT code, HSEsol relaxation (6 atoms, 6×6×6 k-mesh, spin-polarised, 5 steps): 16 min on 16 vCPUs (AMD EPYC)"}, {"method": "PBE0", "program": "our DFT code", "values": {"formation energy": -0.033}, "volume_above_measured_percent": 8.0, "magnetic_order": "antiferromagnetic", "vCPU_hours": 12, "longest_run": "Our DFT code, PBE0 relaxation (6 atoms, 6×6×6 k-mesh, spin-polarised, 7 steps): 15 min on 16 vCPUs (AMD EPYC)"}, {"method": "r²SCAN0", "program": "our DFT code", "values": {"formation energy": -0.078}, "volume_above_measured_percent": 9.1, "magnetic_order": "antiferromagnetic", "vCPU_hours": 12, "longest_run": "Our DFT code, r²SCAN0 relaxation (6 atoms, 6×6×6 k-mesh, spin-polarised, 9 steps): 16 min on 16 vCPUs (AMD EPYC)", "notes_on_the_results": {"notes": ["Its formation energy is from bcc Ta (space group Im-3m) and hcp Co (space group P6_3/mmc, antiferromagnetic in the lowest state that our search found in r²SCAN0, unlike the real metal)."]}}, {"method": "r²SCANh", "program": "our DFT code", "values": {"formation energy": -0.035}, "volume_above_measured_percent": 2.9, "magnetic_order": "ferromagnetic, undecided", "vCPU_hours": 4.6, "longest_run": "Our DFT code, r²SCANh relaxation (6 atoms, 6×6×6 k-mesh, spin-polarised, 5 steps): 5.7 min on 16 vCPUs (AMD EPYC)"}, {"method": "HSE06, corrected for spin–orbit coupling", "program": "our DFT code", "structure_from": "HSE06", "spin_orbit_shift_from": {"formation energy": "r²SCAN+SOC in our DFT code"}, "values": {"formation energy": -0.019}, "vCPU_hours": 0.17, "longest_run": "Our DFT code, r²SCAN+SOC single point with density of states (6 atoms, 245 k-points, 1,960-point k-mesh for the density of states): 38 s on 16 vCPUs (AMD EPYC)"}]}, "without_a_value": [{"methods": ["LAK in VASP", "r²SCAN in ABINIT"], "why": "It gave no result. The electrons did not reach self-consistency."}, {"methods": ["PBE+U in our DFT code"], "why": "Our set-up doesn't run it: PBE+U's Hubbard U and elements' energies were fitted to oxides, and don't hold in an alloy."}, {"methods": ["SCAN in VASP"], "why": "Our set-up doesn't run it."}, {"methods": ["AFQMC on cohesion, on r²SCAN in our DFT code"], "why": "Our set-up doesn't run it: AFQMC isn't set up for Ta, for want of an atomic dataset with which its Hartree–Fock and RPA parts are known to be sound."}, {"methods": ["diffusion Monte Carlo on cohesion, on r²SCAN in our DFT code"], "why": "Our set-up doesn't run it: As it's set up here, diffusion Monte Carlo takes only an insulator without moments, and this crystal isn't one."}, {"methods": ["the RPA on formation and cohesion, on r²SCAN in our DFT code"], "why": "It ran, and gave no value of this that we count. Its report says: This result is too unsure to count as a result, since TaCo₂'s electrons didn't settle in the same state in all of its runs."}], "notes_on_the_results": {"notes_on_several_methods": [{"methods": ["MS2", "B3LYP", "HSE06", "HSE06+D3", "HSEsol", "PBE0", "r²SCAN0", "HSE06, corrected for spin–orbit coupling"], "note": "Its relaxed structure has space group I4_1/amd."}]}}